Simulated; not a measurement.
{"formula": "CuHg2GaSe4", "space_group": "I-4", "property": "quasiparticle band gap", "method": {"name": "G₀W₀ from HSE06 with the DFT code's correction for the incomplete basis, without phonons or spin–orbit coupling", "program": "The DFT code, with the basis correction from", "known_error": "In our tests on 40 compounds of Cu, G₀W₀ from HSE06 with the basis correction and the self-energy's diagonal alone missed 27 measured band gaps by 0.2 eV on average (by 5% in the median) and by 0.9 at worst, and was too wide in 20 and too narrow in 7. It lay from 0.15 eV above to 0.96 eV above the 13 measured optical gaps, which excitons can lower, and differed from them by 14% in the median. Spin–orbit coupling was included in 1 of those tests."}, "notes": ["Spin–orbit coupling on Hg can narrow the gap by tenths of an eV or more where its p or d states form a band edge, above all a degenerate one.", "The remaining notes are on the crystal's structure and ground state.", "r²SCAN+rVV10 puts Cu's and Ag's filled d levels too high, so such a compound's gap is typically 0.6 to 1.1 eV too narrow, and can close."], "values": {"band_gap_eV": 0.62, "gap_type": "direct", "valence_top_at": "Γ", "conduction_bottom_at": "Γ", "least_direct_gap_eV": 0.62, "numerical_error_eV": 0.25, "quasiparticle_weight_at_valence_top": 0.71, "quasiparticle_weight_at_conduction_bottom": 0.75, "gap_between_the_same_states_in_HSE06_eV": 0.49, "gap_between_the_same_states_with_bare_exchange_eV": 6.4, "band_gap_with_spin_orbit_eV": null}, "structure": {"cell": {"a": 5.9, "c": 11.474}, "sites": [["Cu", "2a", 0, 0, 0], ["Hg", "2b", 0, 0, 0.5], ["Hg", "2c", 0, 0.5, 0.25], ["Ga", "2d", 0, 0.5, 0.75], ["Se", "8g", 0.2115, 0.2487, 0.8768]], "relaxed_in": "r²SCAN+rVV10", "starting_structure": "a calculated one from the Alexandria database"}, "ground_state": {"method": "r²SCAN+rVV10", "program": "dft", "energy_above_hull_meV_per_atom": 10, "band_gap_eV": 0.0, "band_gap_with_spin_orbit_eV": 0.0, "magnetic_order": "none"}, "notes_on_the_results": {"notes": ["On 64 k-points, with the screening and the empty bands cut off at 100 eV, G₀W₀'s gap is an unconverged 0.34 eV between the final edge states. Extrapolating the mesh, from 32 and 64 points, changes that by +0.06 eV. The DFT code's own correction for the incomplete basis, taken from two further runs on that finer mesh, one without it and one with it and with the program's own choice of bands and screening cutoff, changes it by +0.23 eV. The numerical error is about ±0.25 eV, mostly from the basis. The basis's share of that error isn't measured for this crystal, but is taken as 40% of the correction, and at least 0.25 eV.", "The compact d levels of Cu converge very slowly with the basis in GW, so where they form a band edge, the gap rests on the DFT code's correction for that basis, and may be off by a few tenths of an eV.", "The gap with spin–orbit coupling isn't given. The coupling's effect is taken from r²SCAN's band edges, and without a hybrid the crystal has hardly any gap.", "As is usual, this G₀W₀ takes only the self-energy's diagonal, and linearises the quasiparticle equation. The weights Z are from the runs without the basis correction.", "The DFT code gives the quasiparticle levels and their correction for the basis, and our own scripts extrapolate them in k-points and interpolate them onto a denser mesh of k-points."]}, "run_times": {"this_property": ["G₀W₀@HSE06 quasiparticle energies with their ground state, 2 runs (8 atoms, 521 bands, 100 eV screening cutoff): 35 s (32 k-points) and 60 s (4×4×4 k-mesh) on 16 vCPUs (AMD EPYC).", "r²SCAN+rVV10 single point with band energies (8 atoms, 245 k-points, bands at 10 k-points): 19 s on 4 vCPUs (AMD EPYC).", "G₀W₀@HSE06 quasiparticle energies without the basis correction, with their ground state (8 atoms, 4×4×4 k-mesh, 521 bands, 100 eV screening cutoff): 3.6 min on 4 vCPUs (Intel Xeon).", "G₀W₀@HSE06 quasiparticle energies with the basis correction, with their ground state (8 atoms, 4×4×4 k-mesh, 339 bands, 100 eV screening cutoff): 3.5 min on 4 vCPUs (Intel Xeon).", "r²SCAN single point, 2 runs (8 atoms): 8 s (4×4×4 k-mesh) and 29 s (432 k-points) on 4 vCPUs (AMD EPYC).", "r²SCAN single point with band energies, 2 runs (8 atoms, 245 k-points): 18 s (bands at 150 k-points) and 45 s (bands at 542 k-points) on 16 vCPUs (AMD EPYC).", "r²SCAN single point with band energies (8 atoms, 245 k-points, bands at 3 k-points): 15 s on 4 vCPUs (AMD EPYC).", "Together these used 75 vCPU-minutes."]}}